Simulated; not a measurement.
{"formula": "Li3N", "space_group": "P6/mmm", "property": "the gap and the moments in a hybrid functional", "method": {"name": "a hybrid functional, starting from the crystal as relaxed in r²SCAN", "program": "dft", "settings": {"hybrid": "r2SCANh"}, "run_in": "r²SCANh", "as_run": ["The DFT code calculated the crystal as relaxed in r²SCAN, with no atom moved, in r²SCANh, which has 10% exact exchange at every range, with the rest of exchange and correlation from r²SCAN."], "in_general": "Bands and any moments are made self-consistent in the hybrid from the ground state's magnetic order, with atoms held and without spin–orbit coupling. The less a crystal screens, the more exact exchange it needs. In our tests against 125 nonmagnetic solids' measured gaps, HSE06 was mostly nearer where PBE0 gave under 5 eV, which averaged 0.5 too wide. PBE0 was nearer above. Beyond 6.5 eV both fell short. The DFT code gives the levels and the moments, and our own scripts find the band edges among them."}, "notes": ["The DFT code calculated the crystal as relaxed in r²SCAN, with no atom moved, in r²SCANh, which has 10% exact exchange at every range, with the rest of exchange and correlation from r²SCAN."], "values": {"band_gap_by_r²SCANh_in_eV": 2.05}, "structure": {"cell": {"a": 3.61, "c": 3.856}, "sites": [["Li", "1a", 0, 0, 0], ["Li", "2d", "1/3", "2/3", 0.5], ["N", "1b", 0, 0, 0.5]], "relaxed_in": "r²SCAN", "starting_structure": "a measured one from the Crystallography Open Database"}, "notes_on_the_results": {"notes": ["Band gap (r²SCANh): 2.05 eV, indirect, from A to Γ. The least direct gap is 2.27 eV, at Γ. r²SCAN's own gap is 1.48 eV, and its least direct gap is 1.69 eV."]}, "run_times": {"this_calculation": ["r²SCANh single point with band energies (4 atoms, 448 k-points, bands at 4 k-points): 22 s on 16 vCPUs (AMD EPYC)."]}}